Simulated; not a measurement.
{"formula": "MnCoGa2", "space_group": "P4/mmm", "property": "orbital make-up of the electronic states", "method": {"name": "r²SCAN, with Löwdin's projections of the states", "program": "our DFT code", "known_error": "In our tests on 61 crystals, our DFT code and VASP agreed within 0.05 eV on a centre and 1 point on a share nine times in ten, but another choice of orbitals often changes a share by 10 to 60% of itself, and typically moves a centre by 0.1 eV, or by 0.3 for an early metal's d and 0.7 for a metal's p."}, "notes": ["Our DFT code projects the states on free atoms' orbitals, made orthogonal by Löwdin's method, and our own script averages over energy, so counts and shares are approximate.", "A shell's centre is the mean energy of the middle 80% of its filled states, over all its element's atoms, and its marks are the means around their 10% and 90% points. Its count includes its share of the bonds, so a formally empty shell has one too.", "Energies are from the Fermi level, and states are counted down to −12 eV, or −17 for Ga 4s and Ga 4p. A shell may have gaps between its marks, so its centre is a mean and needn't be a level. Weight in a distant band can pull a mark far out, and the centre too.", "Densities of states are of both spins, and are converged to about 5%, except beside narrow peaks and in dips. Those at the Fermi level are averaged over about 0.1 eV, so beside a steep edge they take in its tail.", "The rest of the states lies in shells that aren't named, such as most elements' outer s, or in no orbital, as between the atoms. Most metals' empty p shells aren't projected on, so their neighbours' counts and shares take in part of that weight.", "The remaining notes are on the crystal's structure and ground state.", "r²SCAN puts the magnetic metals Cr, Fe and Co too low in energy beside many of their compounds, so one that has been made can seem unstable, most of all where that element is among its competing phases.", "r²SCAN can give a metal moments that are too large, or that the real one lacks, and can choose the wrong order."], "caution": "The crystal's structure or ground state is in some doubt; see the notes after the results.", "values": {"filled_shells": {"Mn 3d": {"electrons_per_atom": 5.7, "centre_eV": -2.87, "lower_mark_eV": -4.7, "upper_mark_eV": -1.1}, "Co 3d": {"electrons_per_atom": 7.9, "centre_eV": -2.13, "lower_mark_eV": -4.0, "upper_mark_eV": -0.6}, "Ga 4s": {"electrons_per_atom": 1.1, "centre_eV": -7.56, "lower_mark_eV": -10.8, "upper_mark_eV": -3.3}, "Ga 4p": {"electrons_per_atom": 2.5, "centre_eV": -4.26, "lower_mark_eV": -9.0, "upper_mark_eV": -1.0}}, "states_at_the_fermi_level_per_eV_per_atom": 0.29, "mean_states_per_eV_per_atom_in_ranges_from_the_fermi_level": {"−1.5 to 0 eV": 0.73, "−0.3 to 0 eV": 0.49, "0 to 0.3 eV": 0.27, "0 to 1.5 eV": 0.54}, "shares_at_the_fermi_level_percent": {"Co 3d": 42, "Mn 3d": 28, "Ga 4p": 22, "Ga 4s": 2, "the rest": 6}, "states_at_the_fermi_level_per_eV_per_atom_of_its_element": {"Mn 3d": 0.32, "Co 3d": 0.49, "Ga 4s": 0.012, "Ga 4p": 0.13}}, "structure": {"cell": {"a": 3.798, "c": 3.623}, "sites": [["Mn", "1a", 0, 0, 0], ["Co", "1c", 0.5, 0.5, 0], ["Ga", "2e", 0, 0.5, 0.5]], "relaxed_in": "r²SCAN", "starting_structure": "a calculated one from the Alexandria database"}, "ground_state": {"method": "r²SCAN", "program": "our DFT code", "energy_above_hull_meV_per_atom": 41, "magnetic_order": "antiferromagnetic"}, "notes_on_the_results": {"notes": ["Within 1.5 eV of the Fermi level the density of states, per eV and atom and averaged over about 0.1 eV, is highest (1.23) at the lower end of that range. Within 1.5 eV of the Fermi level it is lowest (0.25) at +0.45 eV.", "The remaining notes are on the crystal's structure and ground state.", "The crystal's relaxation moved far from the starting structure."]}, "run_times": {"this_property": ["Our DFT code, r²SCAN single point with density of states (8 atoms, 405 k-points, 2,601-point k-mesh for the density of states, spin-polarised): 14 s on 16 vCPUs (AMD EPYC)."]}}